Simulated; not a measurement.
{"formula": "YAuSi", "space_group": "Immm", "property": "band gap", "method": {"name": "HSE06, without phonons or spin–orbit coupling", "program": "dft", "known_error": "In our tests HSE06 closed several narrow gaps, of up to 0.3 eV, and an optical one of 0.75 eV. A zero can also be false where the real crystal has a lower symmetry."}, "caution": "The crystal's structure or ground state is in some doubt; see the notes after the results.", "structure": {"cell": {"a": 4.252, "b": 7.463, "c": 7.792}, "sites": [["Y", "4i", 0, 0, 0.2615], ["Au", "4g", 0, 0.3156, 0], ["Si", "4h", 0, 0.3435, 0.5]], "relaxed_in": "r²SCAN", "starting_structure": "a calculated one from the Alexandria database"}, "values": {"band_gap_eV": 0.0, "band_gap_with_spin_orbit_eV": null}, "ground_state": {"method": "r²SCAN", "program": "dft", "energy_above_hull_meV_per_atom": 28, "band_gap_eV": 0.0, "band_gap_with_spin_orbit_eV": 0.0, "magnetic_order": "none"}, "notes_on_the_results": {"notes": ["HSE06 with spin–orbit coupling wasn't run, since so plain a metal would have no gap with it either.", "The remaining notes are on the crystal's structure and ground state.", "The crystal lies 28 meV per atom above another structure of this formula, a measured one (COD 1510299) in space group P6_3mc."]}, "run_times": {"this_property": ["HSE06 single point with band energies (6 atoms, 144 k-points, bands at 9 k-points): 33 s on 16 vCPUs (Intel Xeon)."]}}